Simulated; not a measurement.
{"series": "recombinative desorption, as the reaction changes (crystal: Ge; face: (001)-2×1; cover of the other sites: H; site: two neighbouring top atoms that aren't dimerised; strain: strained by +1.5% in its plane)", "what_changes": "the reaction", "about": "These values are gathered from the members' own records, and the series may have further members that aren't given here. A pair of members is compared in the methods that have both. The methods disagree on it if two put it in opposite orders, each by more than any stated margin, and it's otherwise too close to tell if one is within that margin. Signs are counted likewise. A percentage is null where the mean size is within the margin. Agreement between methods doesn't show that they're right.", "quantities": [{"quantity": "the barrier from the lowest earlier minimum on the surface to the saddle, in eV", "methods_and_checks": ["Plane-wave PAW DFT on slabs in the DFT code, with no zero-point terms. A learned potential proposed the structures, r²SCAN+rVV10 converged them, and any other method is a single point on those. This sort of step missed our check against measurements. Against 6 measured barriers to the desorption of H₂ from Si, Ge and diamond, and of HCl and HBr from Ge, with zero-point terms added and the lowest of our mechanisms for each, r²SCAN+rVV10 was off by 0.33 eV on average (15% of their mean size), and too high in 4. On the same structures the error was 0.34 eV (15%) in HSE06-D3(BJ), 0.43 eV (19%) in rev-vdW-DF2, 0.49 eV (21%) in RPBE. Of 8 differences over 0.3 eV between those cases, r²SCAN+rVV10 had the right sign in 8, and was off by 0.63 eV (39%) on average. Most of the references rest on desorption peaks with an assumed prefactor, and are uncertain by about 15%. The largest misses, on diamond, are each for one mechanism. RPBE has no dispersion term, so can put a state that dispersion binds, as it does a large adsorbed molecule, far too high. The methods' agreement is therefore also counted without it. A value “on a cluster” is a hybrid's on the slab, corrected to the named method on a cluster that is cut from it, and so isn't independent of that hybrid's."], "members": [{"member": "Cl* + H* → HCl(g), with one atom from each of two neighbouring top atoms that aren't dimerised (GeH–Cl and GeH–H)", "r²SCAN+rVV10": 1.95, "HSE06-D3(BJ)": 2.01, "rev-vdW-DF2": 1.7, "RPBE": 1.7, "ωB97M-V on a cluster": 2.28}, {"member": "H* + H* → H₂(g), with one atom from each of two neighbouring top atoms that aren't dimerised (GeH–H and GeH–H)", "r²SCAN+rVV10": 2.05, "HSE06-D3(BJ)": 2.09, "rev-vdW-DF2": 1.8, "RPBE": 1.82}], "agreement": {"margin": 0.03, "all methods but RPBE and ωB97M-V on a cluster": {"on_each_member's_sign": {"agree": 2, "disagree": 0}, "on_each_pair's_order": {"agree": 1, "disagree": 0}}, "all methods": {"on_each_member's_sign": {"agree": 2, "disagree": 0}, "on_each_pair's_order": {"agree": 1, "disagree": 0}}, "HSE06-D3(BJ) against r²SCAN+rVV10": {"on_each_member's_sign": {"agree": 2, "disagree": 0}, "on_each_pair's_order": {"agree": 1, "disagree": 0}, "mean_difference": 0.05, "mean_absolute_difference_as_percent_of_the_mean_size": 2.5, "mean_absolute_difference_in_changes_between_members_as_percent_of_their_mean_size": 20.0}, "rev-vdW-DF2 against r²SCAN+rVV10": {"on_each_member's_sign": {"agree": 2, "disagree": 0}, "on_each_pair's_order": {"agree": 1, "disagree": 0}, "mean_difference": -0.25, "mean_absolute_difference_as_percent_of_the_mean_size": 12.5, "mean_absolute_difference_in_changes_between_members_as_percent_of_their_mean_size": 0.0}, "RPBE against r²SCAN+rVV10": {"on_each_member's_sign": {"agree": 2, "disagree": 0}, "on_each_pair's_order": {"agree": 1, "disagree": 0}, "mean_difference": -0.24, "mean_absolute_difference_as_percent_of_the_mean_size": 12.0, "mean_absolute_difference_in_changes_between_members_as_percent_of_their_mean_size": 20.0}}}, {"quantity": "the largest rise on the whole way from the reactants to the products, any desorption included, in eV", "methods_and_checks": ["Plane-wave PAW DFT on slabs in the DFT code, with no zero-point terms. A learned potential proposed the structures, r²SCAN+rVV10 converged them, and any other method is a single point on those. This sort of step missed our check against measurements. Against 6 measured barriers to the desorption of H₂ from Si, Ge and diamond, and of HCl and HBr from Ge, with zero-point terms added and the lowest of our mechanisms for each, r²SCAN+rVV10 was off by 0.33 eV on average (15% of their mean size), and too high in 4. On the same structures the error was 0.34 eV (15%) in HSE06-D3(BJ), 0.43 eV (19%) in rev-vdW-DF2, 0.49 eV (21%) in RPBE. Of 8 differences over 0.3 eV between those cases, r²SCAN+rVV10 had the right sign in 8, and was off by 0.63 eV (39%) on average. Most of the references rest on desorption peaks with an assumed prefactor, and are uncertain by about 15%. The largest misses, on diamond, are each for one mechanism. RPBE has no dispersion term, so can put a state that dispersion binds, as it does a large adsorbed molecule, far too high. The methods' agreement is therefore also counted without it. A value “on a cluster” is a hybrid's on the slab, corrected to the named method on a cluster that is cut from it, and so isn't independent of that hybrid's."], "members": [{"member": "Cl* + H* → HCl(g), with one atom from each of two neighbouring top atoms that aren't dimerised (GeH–Cl and GeH–H)", "r²SCAN+rVV10": 1.95, "HSE06-D3(BJ)": 2.01, "rev-vdW-DF2": 1.7, "RPBE": 1.7, "ωB97M-V on a cluster": 2.28}, {"member": "H* + H* → H₂(g), with one atom from each of two neighbouring top atoms that aren't dimerised (GeH–H and GeH–H)", "r²SCAN+rVV10": 2.05, "HSE06-D3(BJ)": 2.09, "rev-vdW-DF2": 1.8, "RPBE": 1.82}], "agreement": {"margin": 0.03, "all methods but RPBE and ωB97M-V on a cluster": {"on_each_member's_sign": {"agree": 2, "disagree": 0}, "on_each_pair's_order": {"agree": 1, "disagree": 0}}, "all methods": {"on_each_member's_sign": {"agree": 2, "disagree": 0}, "on_each_pair's_order": {"agree": 1, "disagree": 0}}, "HSE06-D3(BJ) against r²SCAN+rVV10": {"on_each_member's_sign": {"agree": 2, "disagree": 0}, "on_each_pair's_order": {"agree": 1, "disagree": 0}, "mean_difference": 0.05, "mean_absolute_difference_as_percent_of_the_mean_size": 2.5, "mean_absolute_difference_in_changes_between_members_as_percent_of_their_mean_size": 20.0}, "rev-vdW-DF2 against r²SCAN+rVV10": {"on_each_member's_sign": {"agree": 2, "disagree": 0}, "on_each_pair's_order": {"agree": 1, "disagree": 0}, "mean_difference": -0.25, "mean_absolute_difference_as_percent_of_the_mean_size": 12.5, "mean_absolute_difference_in_changes_between_members_as_percent_of_their_mean_size": 0.0}, "RPBE against r²SCAN+rVV10": {"on_each_member's_sign": {"agree": 2, "disagree": 0}, "on_each_pair's_order": {"agree": 1, "disagree": 0}, "mean_difference": -0.24, "mean_absolute_difference_as_percent_of_the_mean_size": 12.0, "mean_absolute_difference_in_changes_between_members_as_percent_of_their_mean_size": 20.0}}}, {"quantity": "the reaction energy, in eV", "methods_and_checks": ["Plane-wave PAW DFT on slabs in the DFT code, with no zero-point terms. A learned potential proposed the structures, r²SCAN+rVV10 converged them, and any other method is a single point on those. This sort of step missed our check against measurements. Against 6 measured barriers to the desorption of H₂ from Si, Ge and diamond, and of HCl and HBr from Ge, with zero-point terms added and the lowest of our mechanisms for each, r²SCAN+rVV10 was off by 0.33 eV on average (15% of their mean size), and too high in 4. On the same structures the error was 0.34 eV (15%) in HSE06-D3(BJ), 0.43 eV (19%) in rev-vdW-DF2, 0.49 eV (21%) in RPBE. Of 8 differences over 0.3 eV between those cases, r²SCAN+rVV10 had the right sign in 8, and was off by 0.63 eV (39%) on average. Most of the references rest on desorption peaks with an assumed prefactor, and are uncertain by about 15%. The largest misses, on diamond, are each for one mechanism. RPBE has no dispersion term, so can put a state that dispersion binds, as it does a large adsorbed molecule, far too high. The methods' agreement is therefore also counted without it. A value “on a cluster” is a hybrid's on the slab, corrected to the named method on a cluster that is cut from it, and so isn't independent of that hybrid's."], "members": [{"member": "Cl* + H* → HCl(g), with one atom from each of two neighbouring top atoms that aren't dimerised (GeH–Cl and GeH–H)", "r²SCAN+rVV10": 0.59, "HSE06-D3(BJ)": 0.6, "rev-vdW-DF2": 0.51, "RPBE": 0.16, "ωB97M-V on a cluster": 0.62}, {"member": "H* + H* → H₂(g), with one atom from each of two neighbouring top atoms that aren't dimerised (GeH–H and GeH–H)", "r²SCAN+rVV10": -0.01, "HSE06-D3(BJ)": 0.03, "rev-vdW-DF2": -0.11, "RPBE": -0.27, "ωB97M-V on a cluster": 0.08}], "agreement": {"margin": 0.03, "all methods but RPBE and ωB97M-V on a cluster": {"on_each_member's_sign": {"agree": 1, "disagree": 0, "too_close_to_tell": 1}, "on_each_pair's_order": {"agree": 1, "disagree": 0}}, "all methods": {"on_each_member's_sign": {"agree": 1, "disagree": 1}, "on_each_pair's_order": {"agree": 1, "disagree": 0}}, "HSE06-D3(BJ) against r²SCAN+rVV10": {"on_each_member's_sign": {"agree": 1, "disagree": 0, "too_close_to_tell": 1}, "on_each_pair's_order": {"agree": 1, "disagree": 0}, "mean_difference": 0.025, "mean_absolute_difference_as_percent_of_the_mean_size": 8.3, "mean_absolute_difference_in_changes_between_members_as_percent_of_their_mean_size": 5.0}, "rev-vdW-DF2 against r²SCAN+rVV10": {"on_each_member's_sign": {"agree": 1, "disagree": 0, "too_close_to_tell": 1}, "on_each_pair's_order": {"agree": 1, "disagree": 0}, "mean_difference": -0.09, "mean_absolute_difference_as_percent_of_the_mean_size": 30.0, "mean_absolute_difference_in_changes_between_members_as_percent_of_their_mean_size": 3.3}, "RPBE against r²SCAN+rVV10": {"on_each_member's_sign": {"agree": 1, "disagree": 0, "too_close_to_tell": 1}, "on_each_pair's_order": {"agree": 1, "disagree": 0}, "mean_difference": -0.345, "mean_absolute_difference_as_percent_of_the_mean_size": 115.0, "mean_absolute_difference_in_changes_between_members_as_percent_of_their_mean_size": 28.3}, "ωB97M-V on a cluster against r²SCAN+rVV10": {"on_each_member's_sign": {"agree": 1, "disagree": 0, "too_close_to_tell": 1}, "on_each_pair's_order": {"agree": 1, "disagree": 0}, "mean_difference": 0.06, "mean_absolute_difference_as_percent_of_the_mean_size": 20.0, "mean_absolute_difference_in_changes_between_members_as_percent_of_their_mean_size": 10.0}}}]}